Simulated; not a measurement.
{"series": "Metals under a silica sheet that faces them with 2 metal-bound oxygens and 2 hydroxyl groups", "what_changes": "the metal, and with it the sheet's lattice", "about": "These values are gathered from the members' own records, and the series may have further members that aren't given here. A pair of members is compared in the methods that have both. The methods disagree on it if two put it in opposite orders, each by more than any stated margin, and it's otherwise too close to tell if one is within that margin. Signs are counted likewise. A percentage is null where the mean size is within the margin. Agreement between methods doesn't show that they're right.", "quantities": [{"quantity": "the energy gained when the hydroxylated sheet binds to the metal and releases H2, in J/m²", "methods_and_checks": ["One (111) layer of cristobalite, Si8O12 in a cell, with four methyl groups on its far side, stands for a low-k film. It takes the lattice of a slab of four metal layers, of which two are held. A real film is amorphous, porous and thicker, and a deposited metal can react with it. Plane-wave PAW calculations in the DFT code, at 0 K and with no zero-point energy, in a cell 30 Å high with a dipole correction, and a smooth cutoff centred on 570 eV. The structures were relaxed in r²SCAN+rVV10, with 3×3 k-points and 0.25 eV of Gaussian smearing. The values are single points on those, at that lattice. The functionals have 4×4 or 5×5 k-points and 0.2 eV of Gaussian smearing, extrapolated to none, and a search for lower electronic states. The RPA is on PBEsol's orbitals, without spin, on 3×3 k-points with 0.1 eV of Fermi–Dirac smearing and a screening cutoff of 200 eV. H2 has a box of its own, about 11 Å wide, and in the RPA only Γ, with fixed occupations. This sort has had no lab check, as a brief search found no measured work of adhesion on a low-k film. The nearest value that we have, compared after ours were known, is 0.8 J/m² for solid Cu on SiO2 at 500 °C (Furuya 1995, doi:10.1063/1.360604, from its abstract). For Cu under the hydroxylated sheet the RPA is 82% below that, and r²SCAN+rVV10 63%, though that silica's surface groups are unknown to us."], "members": [{"member": "Cu(111) under a silica sheet that faces it with 2 metal-bound oxygens and 2 hydroxyl groups", "note": "In RPBE+D4 the DFT code warned of dispersion_reference_change. In RPA the DFT code warned of large_rpa_mesh_correction.", "r²SCAN+rVV10": 0.319, "r²SCAN": 0.097, "rev-vdW-DF2": 0.162, "RPBE+D4": 0.388, "RPA": 0.128}, {"member": "Ir(111) under a silica sheet that faces it with 2 metal-bound oxygens and 2 hydroxyl groups", "note": "In RPBE+D4 the DFT code warned of dispersion_reference_change. In RPA the DFT code warned of large_rpa_mesh_correction.", "r²SCAN+rVV10": 0.273, "r²SCAN": -0.038, "rev-vdW-DF2": 0.128, "RPBE+D4": 0.441, "RPA": 0.038}, {"member": "Mo(110) under a silica sheet that faces it with 2 metal-bound oxygens and 2 hydroxyl groups", "note": "In RPBE+D4 the DFT code warned of dispersion_reference_change. In RPA the DFT code warned of large_rpa_mesh_correction.", "r²SCAN+rVV10": 0.803, "r²SCAN": 0.54, "rev-vdW-DF2": 0.682, "RPBE+D4": 0.801, "RPA": 0.598}, {"member": "Rh(111) under a silica sheet that faces it with 2 metal-bound oxygens and 2 hydroxyl groups", "note": "In r²SCAN+rVV10 one of the cells is magnetic, with 18.4 μB in all. In r²SCAN one of the cells is magnetic, with 18.6 μB in all. In RPBE+D4 the DFT code warned of dispersion_reference_change. In RPA the DFT code warned of large_rpa_mesh_correction.", "r²SCAN+rVV10": 0.374, "r²SCAN": 0.082, "rev-vdW-DF2": 0.225, "RPBE+D4": 0.572, "RPA": 0.122}, {"member": "Ru(0001) under a silica sheet that faces it with 2 metal-bound oxygens and 2 hydroxyl groups", "note": "In RPBE+D4 the DFT code warned of dispersion_reference_change. In RPA the DFT code warned of large_rpa_mesh_correction.", "r²SCAN+rVV10": 0.581, "r²SCAN": 0.281, "rev-vdW-DF2": 0.422, "RPBE+D4": 0.606, "RPA": 0.338}], "agreement": {"margin": 0.01, "all methods": {"on_each_member's_sign": {"agree": 4, "disagree": 1}, "on_each_pair's_order": {"agree": 8, "disagree": 2}}, "r²SCAN against r²SCAN+rVV10": {"on_each_member's_sign": {"agree": 4, "disagree": 1}, "on_each_pair's_order": {"agree": 9, "disagree": 1}, "mean_difference": -0.278, "mean_absolute_difference_as_percent_of_the_mean_size": 59.1, "mean_absolute_difference_in_changes_between_members_as_percent_of_their_mean_size": 16.3}, "rev-vdW-DF2 against r²SCAN+rVV10": {"on_each_member's_sign": {"agree": 5, "disagree": 0}, "on_each_pair's_order": {"agree": 10, "disagree": 0}, "mean_difference": -0.146, "mean_absolute_difference_as_percent_of_the_mean_size": 31.1, "mean_absolute_difference_in_changes_between_members_as_percent_of_their_mean_size": 6.7}, "RPBE+D4 against r²SCAN+rVV10": {"on_each_member's_sign": {"agree": 5, "disagree": 0}, "on_each_pair's_order": {"agree": 9, "disagree": 1}, "mean_difference": 0.0916, "mean_absolute_difference_as_percent_of_the_mean_size": 19.7, "mean_absolute_difference_in_changes_between_members_as_percent_of_their_mean_size": 41.1}, "RPA against r²SCAN+rVV10": {"on_each_member's_sign": {"agree": 5, "disagree": 0}, "on_each_pair's_order": {"agree": 9, "disagree": 0, "too_close_to_tell": 1}, "mean_difference": -0.225, "mean_absolute_difference_as_percent_of_the_mean_size": 47.9, "mean_absolute_difference_in_changes_between_members_as_percent_of_their_mean_size": 12.1}}}]}